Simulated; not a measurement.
{"formula": "ErSi2", "space_group": "P6/mmm", "property": "orbital make-up of the electronic states", "method": {"name": "r²SCAN, with Löwdin's projections of the states", "program": "our DFT code", "known_error": "In our tests on 61 crystals, our DFT code and VASP agreed within 0.05 eV on a centre and 1 point on a share nine times in ten, but another choice of orbitals often changes a share by 10 to 60% of itself, and typically moves a centre by 0.1 eV, or by 0.3 for an early metal's d and 0.7 for a metal's p."}, "notes": ["Our DFT code projects the states on free atoms' orbitals, made orthogonal by Löwdin's method, and our own script averages over energy, so counts and shares are approximate.", "A shell's centre is the mean energy of the middle 80% of its filled states, over all its element's atoms, and its marks are the means around their 10% and 90% points. Its count includes its share of the bonds, so a formally empty shell has one too.", "Energies are from the Fermi level, and states are counted down to −17 eV. A shell may have gaps between its marks, so its centre is a mean and needn't be a level. Weight in a distant band can pull a mark far out, and the centre too.", "Densities of states are of both spins, and are converged to about 5%, except beside narrow peaks and in dips. Those at the Fermi level are averaged over about 0.1 eV, so beside a steep edge they take in its tail.", "The rest of the states lies in shells that aren't named, such as most elements' outer s, or in no orbital, as between the atoms. Most metals' empty p shells aren't projected on, so their neighbours' counts and shares take in part of that weight.", "The d shell of Er is wide enough to take in part of the neighbours' states, so its weight in the filled states and at the Fermi level can be too high.", "The remaining notes are on the crystal's structure and ground state.", "A real form can lie above another if it is made at high pressure or temperature. DFT can also misrank two forms, as r²SCAN puts rutile above anatase, and hcp Co above bcc.", "Er is calculated as trivalent, with its 4f electrons held in the core, so their moment and levels are left out. Its PAW file is pslibrary's, regenerated with an added f projector that was set by agreement with VASP."], "values": {"filled_shells": {"Er 5d": {"electrons_per_atom": 2.3, "centre_eV": -3.23, "lower_mark_eV": -9.2, "upper_mark_eV": -0.6}, "Si 3p": {"electrons_per_atom": 2.9, "centre_eV": -4.54, "lower_mark_eV": -9.0, "upper_mark_eV": -1.4}}, "states_at_the_fermi_level_per_eV_per_atom": 0.6, "mean_states_per_eV_per_atom_in_ranges_from_the_fermi_level": {"−1.5 to 0 eV": 0.36, "−0.3 to 0 eV": 0.58, "0 to 0.3 eV": 0.51, "0 to 1.5 eV": 0.45}, "shares_at_the_fermi_level_percent": {"Si 3p": 40, "Er 5d": 34, "the rest": 26}, "states_at_the_fermi_level_per_eV_per_atom_of_its_element": {"Er 5d": 0.62, "Si 3p": 0.36}}, "structure": {"cell": {"a": 4.053, "c": 3.898}, "sites": [["Er", "1a", 0, 0, 0], ["Si", "2d", "1/3", "2/3", 0.5]], "relaxed_in": "r²SCAN", "starting_structure": "a calculated one from the Materials Project"}, "ground_state": {"method": "r²SCAN", "program": "our DFT code", "energy_above_hull_meV_per_atom": 110, "magnetic_order_without_4f_moments": "none"}, "notes_on_the_results": {"notes": ["Within 1.5 eV of the Fermi level the density of states, per eV and atom and averaged over about 0.1 eV, is highest (0.63) at −0.05 eV. Within 1.5 eV of the Fermi level it is lowest (0.22) at −0.75 eV.", "The remaining notes are on the crystal's structure and ground state.", "Another structure of this formula, one from the Materials Project in space group I4_1/amd, lies 14 meV per atom below the crystal."]}, "run_times": {"this_property": ["Our DFT code, r²SCAN single point with density of states (3 atoms, 900 k-points, 6,137-point k-mesh for the density of states): 11 s on 4 vCPUs (Intel Xeon)."]}}